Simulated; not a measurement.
{"formula": "Ba2Sb2S5", "space_group": "Ima2", "property": "electric field gradients and quadrupole couplings", "method": {"name": "r²SCAN+rVV10", "program": "dft", "known_error": "In our tests on 74 crystals, 83 quadrupole couplings of various elements lay typically 10% from the measured ones, and within 25% four times in five, though small ones can be far off."}, "notes": ["The gradients are for atoms at rest. Vzz is the tensor's principal value of largest size. A coupling is the size of eQVzz/h, for the isotope's tabulated quadrupole moment Q (Stone, IAEA, INDC(NDS)-0833, 2021). A site's number counts its element's sites in the structure's order.", "Spin–orbit coupling is left out, which can move the gradients at and beside Sb. In our tests it moved some heavy elements' by next to nothing, and Bi's in Bi₂Se₃ by over half.", "The remaining notes are on the crystal's structure and ground state.", "Without spin–orbit coupling, a narrow gap in r²SCAN+rVV10 of a compound of Sb, Te, Hg or Tl can be too wide as well as too narrow.", "With spin–orbit coupling a gap in r²SCAN+rVV10 is usually too narrow, so it needn't be nearer the real one than the gap without."], "caution": "Some of these results are doubtful; see the notes after them.", "values": {"sites": {"Ba": {"Vzz_1e21_V_per_m2": -8.03, "asymmetry": 0.55, "isotope": "137Ba", "quadrupole_coupling_size_MHz": 45.8, "highest_NQR_line_MHz": 24.0}, "Sb1": {"Vzz_1e21_V_per_m2": 22.2, "asymmetry": 0.84, "Vzz_axis": "at 87° to its shortest bond (to S)", "isotope": "121Sb", "quadrupole_coupling_size_MHz": 292, "highest_NQR_line_MHz": 79.2}, "Sb2": {"Vzz_1e21_V_per_m2": -26.2, "asymmetry": 0.23, "Vzz_axis": "at 46° to its shortest bond (to S)", "isotope": "121Sb", "quadrupole_coupling_size_MHz": 343, "highest_NQR_line_MHz": 102}, "S1": {"Vzz_1e21_V_per_m2": 15.4, "asymmetry": 0.14, "isotope": "33S", "quadrupole_coupling_size_MHz": 25.8, "highest_NQR_line_MHz": 12.9}, "S2": {"Vzz_1e21_V_per_m2": 12.4, "asymmetry": 0.08, "isotope": "33S", "quadrupole_coupling_size_MHz": 20.9, "highest_NQR_line_MHz": 10.5}, "S3": {"Vzz_1e21_V_per_m2": 11.7, "asymmetry": 0.77, "isotope": "33S", "quadrupole_coupling_size_MHz": 19.7, "highest_NQR_line_MHz": 10.8}}}, "structure": {"cell": {"a": 18.1, "b": 7.8, "c": 7.593}, "sites": [["Ba", "8c", 0.1098, 0.0139, 0], ["Sb", "4a", 0, 0, 0.4924], ["Sb", "4b", 0.25, 0.5124, 0.0779], ["S", "4b", 0.25, 0.7024, 0.4647], ["S", "8c", 0.0198, 0.7242, 0.2134], ["S", "8c", 0.1468, 0.1036, 0.4045]], "relaxed_in": "r²SCAN+rVV10", "starting_structure": "a calculated one from the Alexandria database"}, "ground_state": {"method": "r²SCAN+rVV10", "program": "dft", "energy_above_hull_meV_per_atom": 104, "magnetic_order": "none"}, "notes_on_the_results": {"notes": ["By Löwdin's projections, Sb1's p orbital along the axis of Vzz holds 0.74 electrons, and the two across it 0.81 each on average; Sb2's p orbital along the axis of Vzz holds 1.03 electrons, and the two across it 0.75 each on average. These counts move charge from anions to cations, so they compare only between sites with like neighbours, and to about 0.03 electron. In our tests such counts followed large changes of a gradient, but not always those of about 10%.", "Where the asymmetry is near 1, Vzz's sign and axis say little."]}, "run_times": {"this_property": ["r²SCAN+rVV10 single point with electric field gradients (18 atoms, 75 k-points): 16 s on 16 vCPUs (AMD EPYC).", "r²SCAN+rVV10 single point (18 atoms, 75 k-points): 26 s on 16 vCPUs (AMD EPYC).", "Together these used 11 vCPU-minutes."]}}